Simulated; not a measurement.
{"formula": "Ca2InTaO6", "space_group": "P2_1/c", "property": "effective masses", "method": {"name": "r²SCAN without spin–orbit coupling or phonons, as the bare bands' conductivity masses, averaged over each edge's carriers at 300 K", "program": "The DFT code and BoltzTraP2 26.3.1", "known_error": "We have no test on bands as narrow as its holes', whose masses depend strongly on the functional, and whose real carriers often hop as small polarons, while in our tests the electrons' masses of 12 semiconductors were 8% off HSE06's."}, "notes": ["A carrier's mass is the harmonic mean over directions.", "The distance to the next band is the least at one k-point, among the states within 0.1 eV of the edge.", "Spin–orbit coupling on its heavy atoms can change the masses markedly.", "Coordinates of k are in the reciprocal axes of the conventional cell.", "The remaining notes are on the crystal's structure and ground state.", "In a wide-gap oxide of Ti, V, Nb, Ta, Mo or W, the gap in r²SCAN is typically 0 to 15% below the measured edge of absorption, by our tests."], "caution": "Some of these results are doubtful; see the notes after them.", "values": {"electron_mass_mₑ": 0.84, "electron_masses_by_direction_mₑ": {"at 17° from the normal to the ab plane": 0.7, "along b": 0.79, "at 17° from a": 1.1}, "electron_density_of_states_mass_mₑ": 0.86, "effective_density_of_conduction_states_at_300_K_per_cm3": 2e+19, "conduction_bottom_at": "Γ", "distance_to_the_next_conduction_band_eV": 0.0, "hole_mass_mₑ": 4.9, "hole_masses_by_direction_mₑ": {"along b": 4.5, "at 8° from [10−1]": 4.7, "at 27° from the normal to the bc plane": 5.4}, "hole_density_of_states_mass_mₑ": 13, "effective_density_of_valence_states_at_300_K_per_cm3": 1.2e+21, "valence_top_at": "near k = (0.25, 0.32, −0.36)", "distance_to_the_next_valence_band_eV": 0.0}, "structure": {"cell": {"a": 5.514, "b": 5.718, "c": 9.634, "beta": 124.73}, "sites": [["Ca", "4e", 0.2329, 0.0544, 0.7472], ["In", "2a", 0, 0, 0], ["Ta", "2d", 0.5, 0, 0.5], ["O", "4e", 0.157, 0.1898, 0.4488], ["O", "4e", 0.2549, 0.7126, 0.4404], ["O", "4e", 0.3667, 0.0405, 0.2611]], "relaxed_in": "r²SCAN", "starting_structure": "a calculated one from the Materials Project"}, "ground_state": {"method": "r²SCAN", "program": "dft", "energy_above_hull_meV_per_atom": 0, "magnetic_order": "none"}, "notes_on_the_results": {"notes": ["HSE06 puts the valence top at zone-boundary point k = (0.5, 0, 0), so the holes' masses may differ from these."]}, "run_times": {"this_property": ["r²SCAN single point with band energies, 6 runs (20 atoms, 36 k-points): from 8 s (bands at 67 k-points) to 23 s (bands at 320 k-points) on 16 vCPUs (AMD EPYC), summing to 88 s.", "r²SCAN single point with band energies (20 atoms, 36 k-points, bands at 1 k-point): 11 s on 4 vCPUs (AMD EPYC).", "BoltzTraP2, band interpolation and Boltzmann transport (20 atoms, 12 bands, 626 irreducible k-points): 39 s on 4 vCPUs (AMD EPYC).", "Together these used 27 vCPU-minutes."]}}